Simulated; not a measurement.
{"formula": "SrTe", "space_group": "Fm-3m", "property": "the band gap as a Kohn–Sham gap plus an explicit derivative discontinuity", "method": {"name": "the GLLB-SC potential, starting from the crystal as relaxed in r²SCAN+rVV10", "program": "GPAW 26.7.0", "run_in": "GLLB-SC", "in_general": "Kuisma and colleagues' potential (2010) models exact exchange, and jumps when an electron is added. It runs self-consistently on the ground state's structure, in any antiferromagnetic order, without spin–orbit coupling. Against measured gaps (Tran and Blaha's list, 2017), at measured cells, ours err by 0.35 eV without bias for 29 common s–p semiconductors. They average 0.8 eV too high for 19 wide-gap insulators, and 0.9 too low for four copper(I) compounds. GPAW gives the levels and the discontinuity, and our own scripts find the band edges. Any check in JDFTx uses pseudopotentials from an atomic solver of our own, since it can't read GPAW's files."}, "structure": {"cell": {"a": 6.666}, "sites": [["Sr", "4a", 0, 0, 0], ["Te", "4b", 0.5, 0.5, 0.5]], "relaxed_in": "r²SCAN+rVV10", "starting_structure": "a calculated one from the Materials Project"}, "values": {"band_gap_in_GLLB-SC_in_eV": 3.44, "excess_of_the_least_direct_gap_over_the_band_gap_in_GLLB-SC_in_eV": 0.7}, "notes_on_the_results": {"notes": ["Band gap in GLLB-SC, by GPAW, on the structure that r²SCAN+rVV10 gave: 3.44 eV, indirect, from Γ to X. The least direct gap is 4.14 eV, at X.", "The Kohn–Sham levels lie 2.27 eV apart, and the derivative discontinuity raises the empty ones by 1.17 eV.", "Band gap in r²SCAN+rVV10 itself, by our DFT code in the ground state: 2.08 eV, indirect, from Γ to X."]}, "run_times": {"this_calculation": ["GPAW, GLLB-SC ground state and band-edge search (2 atoms, 5×5×5 k-mesh): 25 s on 16 vCPUs (Intel Xeon)."]}}